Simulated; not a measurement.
{"step": "SiHBr* → SiBr* + H*", "face": "C49-TiSi₂(021)", "about": "Part of a network of reactions for the thermal atomic layer deposition of TiSi2 on itself. The slab was cut from the crystal at rev-vdW-DF2's lattice (a = 3.537, b = 13.585, c = 3.572 Å), and is 8.6 Å thick, with its lowest 56% of atoms held and Si outermost. In rev-vdW-DF2 it had the lowest surface energy, by only 0.1%, of 34 endings of 9 low-index faces that aren't polar, each in its smallest cell, at chemical potentials midway between those of the film's equilibria with its two neighbouring solids. In rev-vdW-DF2's tests of this slab with Cl, CO and an adatom, a finer k-mesh than the energies' moved an energy of adsorption by up to 0.010 eV (0.7%), a wider cell (where the site was the same) by 0.01 eV (0.8%), and more held layers by 0.04 eV (3.3%), where the percentages are of those energies' mean size. By rev-vdW-DF2's static energies this ending would take up more Si even at the film's Si-poor limit, so a lone fragment here binds to a face that would probably be partly covered. The solid TiSi2 of a cycle's reactions is the usual form, against which this one's static energy is -0.015 eV an atom in rev-vdW-DF2. The film is taken to be this form of the crystal, though it may grow in another, or be amorphous.", "method": "Plane-wave PAW DFT in our DFT code. rev-vdW-DF2 made the structures and vibrations, from starts that learned potentials proposed, and r²SCAN+rVV10, optB88-vdW and RPBE are single points on those structures. optB88-vdW is close kin to rev-vdW-DF2, so their agreement shows little, and RPBE has no dispersion, so it binds large fragments too weakly. A star marks what is adsorbed. Each fragment is alone in its cell on a clean face, where a film that grows is crowded and rough. Energies are electronic, with no zero-point energy unless they say so. The slab is Ti30Si60, with its lowest 50 atoms held, in a cell of 1.36 nm² by 25 Å, with a dipole correction. Its k-mesh is 2×2 shifted for structures and 3×3 for energies, which are extrapolated from a Gaussian smearing of 0.2 eV. Each energy had a search for lower electronic states. rev-vdW-DF2's also tested for a magnet, and the other methods have spin only where it found one. Wavenumbers are with the slab held still, so by the reduced mass the stretch of a bond to one of its atoms is too low, by up to about half where that atom is much the lighter. Reactants and products are each at their lowest found, and apart, from runs that aren't among those timed here. Atoms count as bonded within 1.22 times the sum of their covalent radii plus 0.1 Å, and hollows of different stacking aren't told apart.", "search": "The learned potential PET-MAD began 18 scans and 40 guesses with the bonds half made, and refined the lowest, which it also tried at 24 other places. Another learned potential climbed from 32 copies of the lowest tops. DFT tried 4 of the lowest paths, and a lower one may exist. Moves between sites and conformers are taken to be faster than the step. One calculator jumped between all these structures, which is the likely cause of any warning on its trajectory's energy.", "known_errors": ["Against 15 barriers of small molecules on Ru, Rh, Ir and NiAl, derived from measurements (three are those of functionals that match molecular beams, one of them RPBE), the mean absolute error was 0.41 eV (46% of the mean size) in rev-vdW-DF2, 0.50 (55%) in r²SCAN+rVV10, 0.35 (39%) in optB88-vdW and 0.16 (18%) in RPBE. On average rev-vdW-DF2 put the 7 from the gas 0.56 eV (77%) too low, the 5 splittings on the surface 0.29 eV (31%) too low and the 3 recombinations 0.28 eV (22%) too high. In rev-vdW-DF2, 29 differences between them of over 0.2 eV (0.87 on average) were 58% off, and 86% had the right sign. So rev-vdW-DF2 missed our pass mark (0.2 eV and 25%, with differences under 50% off and 85% right in sign). RPBE met it. Trends between faces are barely tested. No measured case had a halogen, a precursor or a large ligand, or was on Mo or a silicide.", "A random 162 steps were searched again on PET-MAD alone, about three times as hard and from another seed. In rev-vdW-DF2 its top was over 0.1 eV lower (about 14% of a typical barrier) in 24, and that much higher in 11. Only 10 of the lower ones were converged saddles that lead to the products, and those were at most 0.5 eV lower.", "As a test of the program alone, VASP made r²SCAN+rVV10 single points on the same structures for 1099 steps of smaller fragments without spin. Its barriers differed from our DFT code's by a mean 0.004 eV (0.6% of their mean size), and by at most 0.03."], "outcome": "The top is a saddle that was converged on DFT's forces, with a negative curvature along its mode. DFT relaxations from its two sides gave the structures before and after it. Those could stop at 0.05 eV/Å, so either may be a shelf and no true minimum.", "top_above_the_reactants_eV": {"rev-vdW-DF2": 0.24, "r²SCAN+rVV10": 0.36, "optB88-vdW": 0.36, "RPBE": 0.3, "range": "0.12 eV, 38% of their mean size (0.12 eV without RPBE)"}, "reaction_energy_eV": {"rev-vdW-DF2": -0.48, "r²SCAN+rVV10": -0.5, "optB88-vdW": -0.37, "RPBE": -0.44, "range": "0.13 eV, 29% of their mean size (0.13 eV without RPBE)", "signs": "agree"}, "rates": {"about": "By transition-state theory, at kT/h over the highest in free energy of the top and the two sides, with no tunnelling, diffusion or count of equivalent paths. Where two fragments meet, a constant is per site, and is to be multiplied by both coverages. The adsorbate's atoms vibrate harmonically on a rigid slab, with imaginary modes and those under 50 cm⁻¹ raised to that, which understates the entropy of what is loosely bound.", "°C": [200, 300, 400], "forward": {"rev-vdW-DF2_zero_point_change_to_the_top_eV": -0.08, "rev-vdW-DF2_prefactor_over_the_top_at_300_°C_per_s": "9.8e+12", "log10_rate_constant_per_s": {"rev-vdW-DF2": [11.3, 11.6, 11.9], "r²SCAN+rVV10": [10.0, 10.5, 11.0], "optB88-vdW": [10.0, 10.5, 10.9], "RPBE": [10.6, 11.1, 11.4], "range": [1.3, 1.1, 1.0], "range_without_RPBE": [1.3, 1.1, 1.0]}}, "backward": {"rev-vdW-DF2_zero_point_change_to_the_top_eV": -0.05, "rev-vdW-DF2_prefactor_over_the_top_at_300_°C_per_s": "8.5e+12", "log10_rate_constant_per_s": {"rev-vdW-DF2": [5.7, 7.0, 8.0], "r²SCAN+rVV10": [4.2, 5.8, 6.9], "optB88-vdW": [5.6, 6.9, 7.9], "RPBE": [5.6, 6.9, 7.8], "range": [1.5, 1.2, 1.1], "range_without_RPBE": [1.5, 1.2, 1.1]}}}, "in_rev-vdW-DF2": {"apart": {"SiHBr*": "Si to 2 Si", "H*": "H to 1 Si", "SiBr*": "Si to 4 Si and 2 Ti"}, "along_the_path": {"before": {"eV_against_the_top_on_the_structures_mesh": -0.16, "parting_Si1–H2_Å": 1.67, "bonded": "Si to 3 Si and 2 Ti; H to 1 Ti"}, "top": {"eV_against_the_top_on_the_structures_mesh": 0.0, "parting_Si1–H2_Å": 2.16, "bonded": "Si to 4 Si and 2 Ti; H to 1 Ti"}, "after": {"eV_against_the_top_on_the_structures_mesh": -0.4, "parting_Si1–H2_Å": 3.73, "bonded": "Si to 4 Si and 2 Ti; H to 1 Si"}}, "at_the_top": {"bonds_to_the_slab_Å": {"Si1–Si(s)": [2.48, 2.67, 2.83, 2.84], "Si1–Ti(s)": [2.53, 2.76], "H2–Ti(s)": [1.8]}, "own_bonds_Å": {"Si1–Br3": 2.25}, "bader_charge_e": -0.54, "bader_charges_e": {"Si1": 0.47, "H2": -0.38, "Br3": -0.63}, "work_function_eV": {"clean": 4.95, "with_it": 4.99}, "d_band_centre_of_the_bonded_atoms_when_clean_eV": 1.01, "largest_move_of_a_slab_atom_Å": 0.18, "wavenumbers_cm-1": "660i 41 44 123 155 216 435 584 1455", "structure_Å": "Si1 0.00 0.00 0.68; H2 -0.65 2.06 0.65; Br3 0.13 0.10 2.93; Si(s) -0.42 -0.80 -2.00; Ti(s) 2.08 -0.55 -1.05; Ti(s) -0.52 1.71 -1.12; Si(s) 0.35 -2.44 -0.33; Si(s) -2.23 -0.33 -0.35; Si(s) 1.97 1.92 0.04"}}, "run_times": ["a search for a fragment's poses with the learned potential PET-MAD (93 atoms): 121 s on 16 vCPUs (AMD EPYC).", "a search for a step's saddles with the learned potential PET-MAD (93 atoms): 1,399 s on 16 vCPUs (Intel Xeon).", "rev-vdW-DF2 search for a saddle and its ends in our DFT code, with the learned potential PET-MAD choosing the steps, 2 runs (93 atoms): 253 to 1,267 s each on 16 vCPUs (AMD EPYC, Intel Xeon).", "rev-vdW-DF2 relaxation of a slab in our DFT code (90 atoms): 52 s on 16 vCPUs (Intel Xeon).", "rev-vdW-DF2 single point on a slab in our DFT code, with a search for lower electronic states, 3 runs (90 to 93 atoms): 31 to 572 s each on 16 vCPUs (AMD EPYC, Intel Xeon).", "r²SCAN+rVV10 single point on a slab in our DFT code, with a search for lower electronic states, 2 runs (90 to 93 atoms): 119 to 142 s each on 16 vCPUs (AMD EPYC).", "optB88-vdW single point on a slab in our DFT code, with a search for lower electronic states, 2 runs (90 to 93 atoms): 33 to 146 s each on 16 vCPUs (AMD EPYC, Intel Xeon).", "RPBE single point on a slab in our DFT code, with a search for lower electronic states, 2 runs (90 to 93 atoms): 44 to 111 s each on 16 vCPUs (AMD EPYC, Intel Xeon).", "searches for saddles and their ends with a learned potential, and not DFT (93 atoms): 19 s on one shared H100.", "rev-vdW-DF2 force constants of an adsorbate by finite differences in our DFT code (93 atoms): 608 s on 16 vCPUs (Intel Xeon)."]}